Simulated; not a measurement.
{"formula": "LiTiON", "space_group": "Pmmn", "property": "refractive index and optical absorption", "method": {"name": "r²SCAN by independent particles, moved to HSE06's gap, without excitons, local fields, phonons or spin–orbit coupling", "program": "dft", "known_error": "In our tests on 54 crystals with direct gaps over 1.2 eV, it missed the refractive index measured below the gap by 3% on average, while Abbe numbers were about a quarter too high, and absorption near the edge was often only half the measured."}, "notes": ["The onsets share the error of HSE06's gap. In our tests on 25 oxides of early transition metals to which it gave 2 to 4 eV, HSE06 missed the measured gap, mostly an edge of absorption, by 0.4 eV on average, and was usually too wide.", "The remaining notes are on the crystal's structure and ground state.", "The gap in r²SCAN is typically 20 to 30% too narrow, by our tests."], "structure": {"origin_choice": 2, "cell": {"a": 2.962, "b": 4.059, "c": 6.042}, "sites": [["Li", "2a", 0.25, 0.25, 0.1104], ["Ti", "2a", 0.25, 0.25, 0.6338], ["O", "2b", 0.25, 0.75, 0.1461], ["N", "2b", 0.25, 0.75, 0.6014]], "relaxed_in": "r²SCAN", "starting_structure": "a calculated one, made by putting other elements into a structure from the Materials Project or the Crystallography Open Database and relaxing it with the learned potential PET-OMat"}, "values": {"refractive_index_at_long_wavelengths": 2.7, "electronic_permittivity": 7.28, "refractive_index_at_589_nm": 2.97, "refractive_index_at_589_nm_by_polarisation": {"along a": 3.0, "along b": 3.33, "along c": 2.52}, "birefringence_at_long_wavelengths": 0.56, "birefringence_at_589_nm": 0.814, "abbe_number": null, "onset_of_direct_absorption_at_1_per_μm_eV": 2.4, "onset_above_band_gap_eV": 0.18, "onset_of_direct_absorption_at_10_per_μm_eV": 3.02, "direct_absorption_at_589_nm_per_μm": 0, "efficiency_of_an_ideal_solar_cell_0.5_μm_thick_by_direct_absorption_percent": 13.2}, "ground_state": {"method": "r²SCAN", "program": "dft", "energy_above_hull_meV_per_atom": 12, "magnetic_order": "none"}, "notes_on_the_results": {"notes": ["Every transition is moved up by 0.82 eV, which makes the least direct gap 2.23 eV, as in HSE06. That is also its band gap.", "The transition across r²SCAN's least direct gap, at Γ, is forbidden or nearly so: its Kane energy 2|p|²/m is under 0.01 eV. The first transition at that point whose mean Kane energy is 1 eV or more lies 0.45 eV higher.", "Some polarisation reaches 1 per μm at 2.38 eV, and at 3.27 eV all of them do, a spread of 0.88 eV. By axis, it is first reached at 2.38 eV along a, 2.64 eV along b and 3.27 eV along c.", "Up to 9 eV, the mean ε₂, smoothed by 0.1 eV, has peaks of 13 at 3.8 eV and 7.7 at 8.4 eV.", "The mean index rises by 0.2836 from 656 to 486 nm, for an Abbe number of 6.9, which doesn't count, since the crystal absorbs at or near those wavelengths.", "Sunlight (AM1.5G) offers 10.1 mA/cm² above the band gap of 2.23 eV, of which a film 500 nm thick on a mirror, with no reflection at its front, absorbs 7.5. With only the radiative loss of a perfect absorber with that gap, a film's efficiency would be 13.2%.", "The remaining notes are on the crystal's structure and ground state.", "The crystal lies 12 meV per atom above another structure of this formula, one from our own calculations in space group Pmmn too but 22% larger in volume."]}, "run_times": {"this_property": ["HSE06 single point with band energies (8 atoms, 315 k-points, bands at 5 k-points): 16 s on 16 vCPUs (Intel Xeon).", "r²SCAN single point with independent-particle optics (8 atoms, 210 k-points, 105-point k-mesh for the optics, 56 bands, k·p interpolation between the k-points): 32 s on 4 vCPUs (Intel Xeon).", "r²SCAN single point with independent-particle optics (8 atoms, 210 k-points, 1 k-point for the optics, 21 empty bands): 10 s on 4 vCPUs (Intel Xeon).", "Together these used 7.1 vCPU-minutes."]}}